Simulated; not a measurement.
{"formula": "AgCuHgSiS4", "space_group": "I-4", "property": "point defect", "of": {"defect": "Eu on Hg's site"}, "method": {"name": "DD-RSH-CAM supercell at one k-point, with the atoms held where r²SCAN left them after a search in PBEsol, and corrected for its size", "program": "VASP 6.6.1, with our DFT code for the band gap and the permittivities, and pydefect 0.10.1 for the correction", "known_error": "Levels of a 4f shell weren't checked against measurement, but in r²SCAN Eu's lay 1.1 and 2.9 eV nearer the valence band, in two crystals, than an empirical model of spectra puts them."}, "notes": ["Charges from +1 to −1 were calculated, in a supercell of 48 atoms whose images lie 10.3 Å apart. There, at one mean-value k-point, away from Γ, VASP relaxed eight defect structures with PBEsol, and then, with r²SCAN, the best at each charge that the defect held. A relaxation stops, often at its first step in the second functional, once it is predicted to gain under 4 meV more in the first or 8 meV in the second, and that gain is counted. One that runs out of steps may have up to 50 meV left. The size correction (after Kumagai and Oba) uses a static permittivity of 10.4 to 15.5 by axis.", "Where Eu has a partly filled d or f shell, its levels are less sure, since its structures and spins come from semilocal functionals, and a hybrid too can misplace such a shell. Spin–orbit coupling is left out, though it is strong in the f shell of Eu.", "Each charge's spin was set by Hund's rule. Only the nearest neighbours are listed, so longer bonds may be left out.", "The remaining notes are on the crystal's structure and ground state.", "r²SCAN puts Cu's and Ag's filled d levels too high, so such a compound's gap is typically 0.6 to 1.1 eV too narrow, and can close."], "caution": "Some of these results are doubtful; see the notes after them.", "structure": {"cell": {"a": 5.574, "c": 10.657}, "sites": [["Ag", "2a", 0, 0, 0], ["Cu", "2b", 0, 0, 0.5], ["Hg", "2c", 0, 0.5, 0.25], ["Si", "2d", 0, 0.5, 0.75], ["S", "8g", 0.197, 0.2662, 0.6277]], "relaxed_in": "r²SCAN", "starting_structure": "a calculated one from the Open Quantum Materials Database"}, "values": {"host_band_gap_eV": 1.9, "stable_charges": [1, 0], "transition_levels": [{"charges": "+1/0", "above_valence_band_eV": 0.42, "below_conduction_band_eV": 1.48}]}, "ground_state": {"method": "r²SCAN", "program": "our DFT code", "energy_above_hull_meV_per_atom": 7, "magnetic_order": "none"}, "notes_on_the_results": {"notes": ["VASP then ran DD-RSH-CAM on three of the defect's structures and on the perfect cell, with the atoms held. Those are the states that were stable in r²SCAN or might become so, with any other spin that lay lowest in PBEsol but that neither of the two could hold, and the hybrid hasn't tested any other charge. The valence-band top is the perfect cell's highest level, moved by r²SCAN's step from its k-point to the true top, and the gap of 1.9 eV is DD-RSH-CAM's by our DFT code. These values leave out spin–orbit coupling, which narrows the ground state's gap by 0.03 eV. DD-RSH-CAM's share of exact exchange falls from 100% at short range to 12% at long range, which is the inverse of the crystal's electronic permittivity, and is half way between at 0.4 Å. In our tests DD-RSH-CAM gives Cu₂O its measured gap, but makes those of CuCl, CuBr and CuI 0.5 to 0.8 eV too wide.", "As the Fermi level rises through the gap, the defect's charge goes from +1 to 0. (+1/0) lies 0.42 eV above the valence-band top and 1.48 eV below the conduction-band bottom. No negative state was found to be stable in the gap.", "Counting from the valence-band top, the study from r²SCAN's energies, in HSE06's gap of 1.5 eV, has (+1/0) at 0.71 eV. That puts (+1/0) 0.75 eV below HSE06's conduction-band bottom.", "At a charge of +1, with six unpaired electrons and 98% of the atoms' spin on one Eu, it has 4 S at 2.76 to 2.81 Å, where Hg had 4 S at 2.60 Å. At a charge of 0, with seven unpaired electrons and 99% of the atoms' spin on one Eu, it has 4 S at 2.79 Å, where Hg had 4 S at 2.60 Å.", "In DD-RSH-CAM some of the charge is in a band at a charge of −1, so that state is left out.", "At a charge of +1, DD-RSH-CAM leaves a force of 0.8 eV/Å, net of any in the perfect cell, on an atom, so that state might gain up to some tenths of an eV by relaxing."]}, "run_times": {"this_property": ["Our DFT code, r²SCAN DFPT permittivity and Born charges with their ground state (8 atoms, 245 k-points, 980-point k-mesh for the density and further k-points of its own for the field's response): 59 s on 16 vCPUs (AMD EPYC).", "Our DFT code, RPA@r²SCAN dielectric matrix at one q-point with its ground state (8 atoms, 4 k-points, 691 empty bands, 150 eV screening cutoff): 12 s on 16 vCPUs (AMD EPYC).", "Our DFT code, DD-RSH-CAM single point (8 atoms, 5×5×5 k-mesh): 63 s on 16 vCPUs (AMD EPYC).", "Our DFT code, DD-RSH-CAM's screened stand-in single point with band energies (8 atoms, 5×5×5 k-mesh, bands at 2 k-points): 1.7 min on 16 vCPUs (AMD EPYC).", "Our DFT code, r²SCAN single point (8 atoms, 4×4×4 k-mesh): 6 s on 4 vCPUs (AMD EPYC).", "Our DFT code, HSE06 single point with band energies (8 atoms, 5×5×5 k-mesh, bands at 2 k-points): 60 s on 16 vCPUs (AMD EPYC).", "Our DFT code, r²SCAN single point with band energies (8 atoms, 128 k-points, bands at 4 k-points): 11 s on 4 vCPUs (AMD EPYC).", "Our DFT code, r²SCAN DFPT Γ-point phonons, permittivity and Born charges with their ground state (8 atoms, 245 k-points, 980-point k-mesh for the density and further k-points of its own for the field's response): 62 s on 16 vCPUs (AMD EPYC).", "pydefect, finite-size charge corrections, 10 runs: 2 to 3 s each on 4 vCPUs, summing to 25 s.", "Its runs, timed or not, include those on the perfect crystal, and the semilocal search for the defect's structures."]}}